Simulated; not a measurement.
{"formula": "FeCO3", "space_group": "R-3c", "property": "relaxed structure and ground state", "method": {"name": "r²SCAN", "program": "VASP 6.6.1", "in_general": "The crystal is relaxed with density functional theory in VASP, a plane-wave PAW code, using r²SCAN, a meta-GGA functional, with spin. DFT starts from a learned potential's guess (PET-MAD or PET-OMat) where that lies near the starting structure, and from the starting structure too where the guess goes far. A few collinear magnetic orders are tried wherever a moment survives, and the relaxation keeps the starting symmetry unless such an order lowers it. All this is at 0 K, for perfectly ordered crystals, without zero-point energy, spin–orbit coupling, a Hubbard U or long-range dispersion forces. VASP gives the energies, forces and stresses, and our own optimiser moves the atoms and the cell, with the stress corrected for the finite cutoff."}, "caution": "Some of these results are doubtful; see the notes after them.", "structure": {"cell": {"a": 4.679, "c": 15.277}, "sites": [["Fe", "6b", 0, 0, 0], ["C", "6a", 0, 0, 0.25], ["O", "18e", 0.2751, 0, 0.25]], "relaxed_in": "r²SCAN", "starting_structure": "a measured one from the Crystallography Open Database", "before_relaxation": {"space_group": "R-3c", "cell": {"a": 4.687, "c": 15.383}, "sites": [["Fe", "6b", 0, 0, 0], ["C", "6a", 0, 0, 0.25], ["O", "18e", 0.2743, 0, 0.25]]}}, "values": {"volume_Å3_per_atom": 9.65, "density_g_per_cm3": 3.99, "formation_energy_eV_per_atom": -1.436, "cohesive_energy_eV_per_atom": 5.58, "band_gap_eV": 1.06, "least_direct_gap_eV": 1.09, "magnetic_order": "antiferromagnetic", "net_spin_moment_μB_per_formula_unit": 0.0, "largest_atomic_spin_moment_μB": 3.43}, "measured": ["Measured at an unlisted temperature: a = 4.687 Å and c = 15.383 Å (Elliot, Acta Crystallographica B, 2010; COD 2104746). The relaxed volume is 1.0% smaller. In the measured cell, the relaxed fractional coordinates put every atom within 0.01 Å of its measured place."], "notes_on_the_results": {"notes": ["Relaxed FeCO₃: space group R-3c, 10 atoms in the primitive cell, 9.65 Å³ per atom, 3.99 g/cm³", "Neighbours: Fe has 6 O at 2.13 Å [FeO₆ octahedron]. C has 3 O at 1.29 Å. O has 1 C at 1.29 Å and 2 Fe at 2.13 Å. The shortest Fe–Fe distance is 3.71 Å.", "Formation energy: −1.436 eV per atom, from ferromagnetic bcc Fe (space group Im-3m), graphite (space group P6_3/mmc) and O₂ molecules.", "Cohesive energy: 5.58 eV per atom, from free atoms. The elements' own are Fe 4.66, C 7.61, O 2.81.", "Magnetism: antiferromagnetic, with no net moment. Spins are opposed in all of the Fe–Fe pairs at 3.71 Å and in none at 4.68 Å. The spins form alternating (001) layers, 2.5 Å apart. The moments within atomic spheres, whose radii are about 0.4 of each atom's shortest bond and so grow with it, are Fe ±3.43 μB.", "This is the lowest state found from 12 collinear starts. On the structure to which parallel spins first relaxed, rougher runs with fewer k-points give the states these energies in meV per Fe, by the share of Fe–Fe pairs that are opposed: 1/3 at 3.69 Å and 2/3 at 5.69 Å, −239; 2/3 at 3.69 Å and 2/3 at 5.69 Å, −235; 1/3 at 3.69 Å and 1/3 at 5.69 Å, −234; half at 3.69 Å and 1/3 at 5.69 Å, −231; parallel, 0; this order (all at 3.69 Å and none at 5.69 Å), +46. With each relaxed and with the full k-points, this state lies 10.4 meV per Fe below parallel spins. The order that is lowest in the list ends 0.7 meV per Fe above this one. The list leaves out further states, from +24 up. In the list, the states at 0 and +46 are metals.", "The starting symmetry leaves electrons in a partly filled degenerate level, which this order's lower symmetry splits. Parallel spins weren't found with the same distortion, so the small difference between the two may hold more than a coupling of the spins, and isn't counted as one.", "That distortion strains the crystal by up to 1.5% and shifts atoms by up to 0.04 Å, which is averaged out in the structure above. Before that averaging, Fe has 6 O (2 at 2.09 and 4 at 2.16 Å).", "The list is from before parallel spins gained 237 meV per Fe, so its differences hold much of that gain, and aren't couplings of the spins.", "Band gap (r²SCAN): 1.06 eV, indirect, from Γ to the zone-boundary point k = (0, 0, 1.5). The least direct gap is 1.09 eV, at the zone-boundary point k = (0, 0, 1.5). Here k is in the reciprocal axes of the conventional cell."]}, "run_times": {"this_calculation": ["VASP, r²SCAN single point, 12 runs (light settings): from 64 s (10 atoms, 196 k-points) to 37 min (10 atoms, 108 k-points, spin-polarised) on 4 vCPUs, summing to 92 min.", "VASP, r²SCAN single point, 13 runs (spin-polarised): from 4.6 min (20 atoms, 100 k-points, light settings) to 43 min (40 atoms, 64 k-points, light settings) on 16 vCPUs, summing to 3.9 h.", "The learned potential PET-OMat, finite-difference Hessian to precondition DFT's relaxation, 6 runs: from 7 s to 9 s (both of those: 20 atoms) on 4 vCPUs, summing to 50 s.", "VASP, r²SCAN relaxation, 5 runs (spin-polarised): from 4.5 min (10 atoms, 200 k-points, 3 steps) to 56 min (20 atoms, 96 k-points, 3 steps) on 16 vCPUs, summing to 2.4 h.", "VASP, r²SCAN relaxation (20 atoms, 96 k-points, spin-polarised, 2 steps): 42 min on 32 vCPUs (AMD EPYC).", "VASP, r²SCAN single point with band energies (10 atoms, 192 k-points, bands at 429 k-points, spin-polarised): 14 min on 16 vCPUs (Intel Xeon).", "Together these used 133 vCPU-hours."]}}